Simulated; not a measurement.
{"formula": "SrZr2Se4", "space_group": "Cmcm", "property": "Bader charges", "method": {"name": "r²SCAN+rVV10, with Bader's analysis of the density", "program": "our DFT code", "known_error": "In our tests on over 100 crystals, our DFT code's and VASP's mean charges of an element differed by 0.01 e in the median, and by about 0.3 e at most, in perchlorates, where our DFT code's match a calculation with all the electrons."}, "notes": ["Sites are numbered by element in the order of the structure's list, and are given only where an element's atoms differ by 0.05 e or more.", "A Bader charge is not an oxidation state: in a salt it's usually smaller, and in an alloy it also counts how the atoms share the space.", "Our own script averages the atoms' charges, and gives any maximum of the density on a bond between two like atoms of a non-metal or metalloid to those atoms.", "Electrons between the atoms, as in an electride, count as an atom's unless the density has a maximum there."], "structure": {"cell": {"a": 4, "b": 12.729, "c": 13.467}, "sites": [["Sr", "4c", 0, 0.1181, 0.25], ["Zr", "8f", 0, 0.3775, 0.0605], ["Se", "4a", 0, 0, 0], ["Se", "4c", 0, 0.4365, 0.25], ["Se", "8f", 0, 0.2671, 0.6121]], "relaxed_in": "r²SCAN+rVV10", "starting_structure": "a calculated one from the Alexandria database"}, "values": {"mean_charges_e": {"Sr": 1.51, "Zr": 1.82, "Se": -1.29}, "charges_of_unlike_sites_e": {"Se1": -1.39, "Se2": -1.24, "Se3": -1.26}, "mean_basin_volumes_Å3": {"Sr": 18.7, "Zr": 14.6, "Se": 30.9}}, "ground_state": {"method": "r²SCAN+rVV10", "program": "our DFT code", "energy_above_hull_meV_per_atom": 80, "magnetic_order": "none"}, "run_times": {"this_property": ["Our DFT code, r²SCAN+rVV10 single point with Bader charges (14 atoms, 324 k-points): 34 s on 16 vCPUs (Intel Xeon)."]}}